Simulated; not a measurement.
{"formula": "K2Na3OsO6", "space_group": "C2/m", "property": "a calculation that gave no result", "of": {"calculation": "magnetocrystalline anisotropy", "settings": {"functional": "r2SCAN", "self-consistent": false}}, "method": {"name": "magnetocrystalline anisotropy, for the crystal as relaxed in r²SCAN", "program": "dft"}, "notes": ["The remaining notes are on the crystal's structure and ground state.", "The magnetic orders were compared without spin–orbit coupling, which is strong on Os, and can change which is lowest.", "r²SCAN can choose the wrong magnetic order, or give one to a crystal that really has none."], "caution": "The crystal's structure or ground state is in some doubt; see the notes after the results.", "structure": {"cell": {"a": 6.147, "b": 10.796, "c": 5.583, "beta": 112.29}, "sites": [["K", "4g", 0, 0.1699, 0], ["Na", "2c", 0, 0, 0.5], ["Na", "4h", 0, 0.3484, 0.5], ["Os", "2b", 0, 0.5, 0], ["O", "4i", 0.3164, 0, 0.1972], ["O", "8j", 0.1984, 0.3751, 0.2261]], "relaxed_in": "r²SCAN", "starting_structure": "a calculated one from the Alexandria database"}, "ground_state": {"method": "r²SCAN", "program": "dft", "energy_above_hull_meV_per_atom": 47, "magnetic_order": "antiferromagnetic"}, "notes_on_the_results": {"notes": ["The anisotropy is not settled, since second variation couldn't be solved, and self-consistent runs alone aren't made for an order of so low a symmetry. The finest k-mesh has 48 points, with a smearing of 0.05 eV.", "The remaining notes are on the crystal's structure and ground state.", "Without a U, the gap in r²SCAN of a compound with moments on an open d shell can be several times too narrow."]}, "run_times": {"this_calculation": ["r²SCAN single point with force-theorem magnetic anisotropy, stopped by an error (24 atoms, 48 k-points, spin-polarised): 66 s on 16 vCPUs (Intel Xeon).", "r²SCAN single point (24 atoms, 48 k-points, spin-polarised): 29 s on 16 vCPUs (Intel Xeon).", "pymatgen, Ewald sums of magnetic dipoles: 2 s on 4 vCPUs (AMD EPYC).", "Together these used 25 vCPU-minutes."]}}